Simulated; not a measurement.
{"property": "XPS core-level shifts at a defect", "host": "bixbyite In₂O₃", "formula": "In2O3", "space_group": "Ia-3", "defect": "Y on a site of In", "symbol": "Y_In(0)", "charge": 0, "series": ["Core-level shifts of the host's atoms around a guest on a site of In in bixbyite In₂O₃"], "method": "Every value is calculated by DFT, and not measured, in the plane-wave PAW program VASP 6.6.1. The cell has 160 sites, on a lattice from r²SCAN in our DFT code, with one mean-value k-point, a cutoff of 410 eV and the PAW files In_d, O and Y_sv. The start is the lowest state of this charge in an earlier search of many sites, shapes and spins, in r²SCAN and HSE06. Its relaxation is in the meta-GGA r²SCAN, as a closed shell. That state's bonds, charges and core levels are used to choose at most three atoms, within 5.5 Å of the defect. On that structure, r²SCAN, the screened hybrid HSE06 and the GGA PBEsol give each one's binding energy as the difference of two total energies (ΔSCF), without and with a whole core hole. Its electron leaves the cell, the valence electrons relax, and the atoms and the other core electrons are held. The hole has no spin, and there is no spin–orbit coupling. Such an energy holds a constant of the PAW file, so only its shift is given, from a reference in the same supercell. Our own code aligns each cell with the perfect one by its far atoms' core levels, and takes out the potential of a charged defect's images, as Kumagai and Oba's point charges (Phys. Rev. B 89, 195205) in the crystal's calculated static permittivity. Bader charges are from critic2, with the smooth valence density summed in the whole density's basins, so they can differ from all-electron ones. The warm-ups start from neutral atoms' density, which in a charged cell draws a harmless warning from VASP's mixer (BRMIX).", "definitions": "A positive shift is to a higher binding energy. It's that between two peaks of one sample, with one Fermi level, in the limit of few defects. A defect that moves the Fermi level also moves all the peaks together, which isn't counted. A charged defect's own potential is counted, with no screening by free carriers or by a nearby defect of the other sign. The initial-state part is from the Kohn–Sham core level in the ground state, and the screening part is the rest, which is negative where the electrons screen the hole better than at the reference. The final state is the one that an SCF with a closed shell reached, and there are no satellites, widths or intensities. Few atoms lie beside a dilute defect, so a shift doesn't show that its peak could be seen. A small v is a vacancy.", "lab_check": "This method missed its lab check, whose mark was a mean miss of 25%. On 36 shifts of a host's atom with one or two known bonds changed, r²SCAN's mean miss was 0.63 eV, or 56% of the measured shifts' mean size (59% in HSE06 and 52% in PBEsol). Of the 34 that were measured at 0.3 eV or more, it gave 33 the right sign and 1 almost no shift, but it gave the smaller shift of Si–H in silicon the wrong sign. All are lines of O, C, Si, Ge or As, so no metal's line was checked, and none was measured at a lone defect in a bulk crystal. They are of the same bond at a surface, at an interface or in a film, where its strain, screening and charge differ. Our shift was too large in 13 of the 14 where our defect was charged (mostly O–H), and too small in 15 of the 22 where it was neutral. On 6 shifts between two forms of a guest, mostly in heavily doped or implanted samples, r²SCAN's mean miss was 2.55 eV (89%), with every sign right. Most of that miss is from two shifts in SiO₂ between forms of opposite charge, which it made about 2.5 times too large.", "known_error": "In our tests in r²SCAN, a cell about twice as large moved 35 shifts at 16 charged defects by a mean 0.02 eV (1.5% of their mean size) and at most 0.08, and 12 shifts at 6 neutral ones by a mean 0.04 eV (6%) and at most 0.15, at a deep defect in silicon. A cutoff of 600 eV with harder PAW files for the light elements moved 20 shifts by a mean 0.01 eV (0.7%). Like atoms' core levels in the perfect cells differ by up to 0.04 eV, and mostly by under 0.01, so a shift of under 0.1 eV means little. Searching 47 defects again, with three times the random moves, found a state that was over 0.1 eV lower at 5 of their 154 stable charges (3%), all in oxides.", "notes": ["Y's own line isn't given, as this defect is the reference for Y's other forms in this crystal."], "lines": [{"line": "O 1s", "atom": "O2", "which": "the O whose bonds the defect changes most, or one of several such, which is on or near a site of its own, 2.2 Å from the nearest part of the defect", "neighbours_in_r²SCAN": "3 In at 2.16 to 2.24 Å and 1 Y at 2.20 Å", "Bader_charge_in_r²SCAN_e": -1.33, "against": "the line of O in the perfect crystal", "shift_eV": {"r²SCAN": -0.09, "HSE06": -0.09, "PBEsol": -0.09}, "agreement_between_methods": "The three methods agree that it's within 0.1 eV of zero. They span 0.00 eV.", "parts_in_r²SCAN_eV": {"initial_state": -0.22, "screening": 0.13}, "alignment_and_images_included_in_r²SCAN_eV": -0.03, "reference_sites_in_r²SCAN": [{"neighbours": "4 In at 2.13 to 2.23 Å", "Bader_charge_e": -1.29}]}, {"line": "In 3d", "atom": "In18", "which": "of the In at and around the defect, the one with the largest initial-state shift, which is on or near a site of its own, 5.1 Å from the nearest part of the defect", "neighbours_in_r²SCAN": "6 O at 2.13 to 2.23 Å", "Bader_charge_in_r²SCAN_e": 1.93, "against": "the line of In on the same kind of site in the perfect crystal", "shift_eV": {"r²SCAN": -0.04, "HSE06": -0.04, "PBEsol": -0.03}, "shift_from_the_mean_line_of_all_its_sites_eV": {"r²SCAN": -0.02, "HSE06": -0.02, "PBEsol": -0.02}, "agreement_between_methods": "The three methods agree that it's within 0.1 eV of zero. They span 0.01 eV.", "parts_in_r²SCAN_eV": {"initial_state": -0.04, "screening": 0.0}, "alignment_and_images_included_in_r²SCAN_eV": -0.03, "reference_sites_in_r²SCAN": [{"share": 0.25, "neighbours": "6 O at 2.18 Å", "Bader_charge_e": 1.94, "shift_from_the_mean_eV": -0.04}, {"is_this_atom's": true, "share": 0.75, "neighbours": "6 O at 2.13 to 2.23 Å", "Bader_charge_e": 1.93, "shift_from_the_mean_eV": 0.01}]}], "structure_in_r²SCAN": {"shape": "One Y lies on a 6-fold site of In, with 6 O at 2.20 to 2.30 Å. The site of In that holds Y is of kind 2 of 2, which has 6 O at 2.13 to 2.23 Å in the perfect crystal.", "largest_force_eV_per_Å": 0.03, "triplet_above_the_closed_shell_at_this_structure_and_k_point_eV": 2.37, "nearest_and_most_shifted_atoms": {"columns": "atom, x, y and z (Å from the defect's middle), Bader charge (e), and initial-state shift (eV; In 3d and O 1s) from its own site in the perfect crystal, or for one of the defect's own atoms from its reference", "rows": ["Y1 0.000 0.000 0.000 +2.22 –", "O2 1.584 0.996 -1.149 -1.33 -0.22", "O3 1.585 -0.997 1.148 -1.33 -0.21", "O4 -0.811 -1.358 -1.599 -1.33 -0.14", "O5 -0.812 1.359 1.599 -1.33 -0.13", "O6 -1.248 -1.483 1.237 -1.33 -0.20", "O7 -1.248 1.484 -1.237 -1.33 -0.21", "In8 -2.212 -0.014 2.552 +1.93 +0.02", "In9 -2.212 0.014 -2.552 +1.93 +0.02", "In10 -2.214 -2.555 -0.339 +1.93 +0.01", "In11 -2.214 2.555 0.339 +1.93 +0.01", "In12 0.347 -2.218 2.562 +1.93 +0.01", "In13 0.348 2.218 -2.563 +1.93 +0.01", "O14 -3.539 0.964 1.113 -1.29 +0.01", "O15 -3.539 -0.964 -1.114 -1.29 +0.01", "In16 0.332 2.885 2.548 +1.93 +0.02", "O17 4.333 -1.345 1.571 -1.29 -0.04", "In18 5.083 0.000 0.000 +1.93 -0.04"]}, "primitive_cell_Å": ["5.0785 5.0785 5.0785", "5.0785 -5.0785 -5.0785", "-5.0785 5.0785 -5.0785"], "supercell_matrix": [[-1, 1, 0], [-1, -1, -2], [-1, -2, -1]], "nearest_image_Å": 14.4}, "run_times": ["r²SCAN relaxation in VASP, with core levels and a triplet's single point (160 atoms): 656 s on 16 vCPUs (AMD EPYC).", "r²SCAN relaxation of the perfect cell in VASP, with core levels and Bader charges (160 atoms): 545 s on 16 vCPUs (AMD EPYC).", "r²SCAN single point in VASP, and its Bader charges in critic2, 2 runs (160 atoms): 734 to 965 s each on 16 vCPUs (AMD EPYC).", "r²SCAN single points without a core hole and with each, in VASP, from a semilocal warm-up, 3 runs (160 atoms): 1,473 to 3,080 s each on 16 vCPUs (AMD EPYC).", "HSE06 single point without a core hole, in VASP, from a semilocal warm-up, 2 runs (160 atoms): 1,614 to 2,118 s each on 16 vCPUs (AMD EPYC, Intel Xeon).", "HSE06 single point with a core hole, in VASP, from a semilocal warm-up, 5 runs (160 atoms): 1,408 to 2,764 s each on 16 vCPUs (AMD EPYC, Intel Xeon).", "PBEsol single points without a core hole and with each, in VASP, from a semilocal warm-up, 3 runs (160 atoms): 446 to 1,430 s each on 16 vCPUs (AMD EPYC, Intel Xeon).", "PBEsol single point without a core hole, in VASP, from a semilocal warm-up (160 atoms): 215 s on 16 vCPUs (AMD EPYC)."]}